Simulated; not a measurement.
{"material": "amorphous In₇₄Hf₂₆ oxide", "nominal_atomic_percent": {"Hf": 9.89, "In": 28.14, "O": 61.98}, "how_its_cells_were_made": "The learned potential PET-MAD-S 1.6 cooled 6 melts of about 100 atoms (starting temperature 3900 to 4500 K) at 85 to 290 K/ps, with its pressure corrected to DFT's, to 45% of their starting temperature, and then to 300 K in a few ps. VASP, in r²SCAN+rVV10 without spin, then relaxed each glass's atoms and volume at 0 K. Springs kept the hot anions from pairing. So fast a quench leaves more disorder than a real glass has, and the composition may really crystallise or unmix.", "cell": "Number 3 of 5. One cell's values scatter about the glass's.", "atoms_in_the_cell": {"Hf": 10, "In": 28, "O": 62}, "structure": {"method": "A learned potential's quench, last relaxed in r²SCAN+rVV10 by our DFT code.", "cubic_cell_side_angstrom": 10.998, "positions_angstrom": {"Hf": [[6.58, 4.67, 1.04], [2.9, 5.59, 1.15], [5.15, 7.0, 9.47], [4.59, 8.12, 6.06], [10.13, 5.2, 0.97], [2.5, 3.38, 6.49], [8.33, 4.92, 3.96], [9.93, 7.49, 8.46], [0.56, 2.39, 0.78], [4.93, 4.67, 4.2]], "In": [[1.28, 7.03, 6.16], [1.74, 0.79, 3.44], [6.41, 10.64, 0.27], [0.23, 10.74, 9.73], [5.53, 3.42, 8.91], [5.52, 7.56, 2.35], [4.6, 10.58, 3.21], [9.55, 10.57, 2.03], [1.96, 4.97, 9.18], [4.18, 2.42, 1.06], [2.54, 10.53, 6.25], [7.09, 1.91, 2.94], [2.38, 8.32, 9.15], [9.99, 3.98, 7.28], [7.23, 6.14, 6.68], [7.14, 9.59, 4.98], [4.94, 1.3, 5.91], [8.53, 2.02, 10.33], [10.15, 10.27, 6.25], [2.03, 8.32, 3.27], [3.07, 1.04, 9.07], [0.16, 8.1, 0.76], [8.0, 1.73, 6.66], [10.32, 2.28, 4.46], [6.98, 9.67, 8.29], [1.18, 4.73, 3.86], [7.9, 7.73, 0.16], [9.86, 7.77, 4.06]], "O": [[2.7, 10.09, 2.56], [7.98, 10.57, 6.67], [10.41, 8.08, 6.25], [3.47, 0.63, 4.59], [4.62, 1.78, 10.07], [3.49, 7.36, 2.04], [8.14, 6.82, 4.84], [6.26, 0.49, 4.35], [7.91, 0.78, 1.45], [1.36, 1.49, 10.04], [9.44, 6.17, 2.68], [9.16, 5.87, 7.56], [6.79, 4.58, 5.3], [0.07, 3.86, 2.31], [5.89, 6.64, 0.31], [9.38, 9.15, 0.48], [2.17, 10.24, 8.32], [10.31, 9.57, 8.33], [10.04, 4.39, 5.1], [3.91, 7.6, 7.89], [6.29, 5.72, 2.88], [8.22, 5.7, 0.38], [6.1, 2.06, 7.4], [3.23, 6.57, 10.2], [8.99, 9.77, 4.11], [10.36, 6.71, 10.3], [2.99, 1.46, 7.07], [0.84, 10.64, 5.09], [2.31, 1.98, 1.77], [1.08, 6.86, 8.26], [1.42, 9.27, 10.68], [1.69, 4.17, 0.07], [5.14, 0.61, 1.54], [0.98, 6.3, 1.39], [3.55, 3.96, 8.24], [10.0, 3.48, 10.92], [10.08, 1.43, 6.38], [0.82, 6.82, 4.12], [6.08, 5.56, 8.43], [0.92, 3.77, 7.83], [6.57, 8.18, 6.7], [4.24, 3.28, 5.42], [8.04, 7.96, 9.06], [3.16, 4.8, 3.0], [2.65, 8.49, 5.43], [2.12, 5.21, 5.76], [8.08, 3.82, 2.24], [5.38, 8.81, 4.08], [10.2, 0.83, 0.15], [5.5, 3.22, 2.62], [4.72, 6.38, 5.18], [6.79, 8.98, 1.53], [5.57, 8.99, 9.75], [0.05, 8.98, 2.65], [8.24, 2.46, 4.6], [4.74, 10.18, 6.56], [4.5, 4.44, 0.48], [10.79, 1.2, 2.68], [8.62, 2.86, 8.32], [6.81, 3.22, 10.62], [1.38, 2.71, 4.77], [7.47, 0.23, 9.62]]}}, "density": {"method": "The volume that VASP's r²SCAN+rVV10 gave after the learned potential's quench.", "known_error": "It was 4% from the measured density (root mean square) in 45 oxide glasses and dense films.", "g_per_cm3": 7.48}, "thermal_conductivity": {"method": "Calculated by the harmonic theory of Allen and Feldman, in r²SCAN+rVV10 without spin, by our plane-wave PAW DFT code. That relaxed the cell's atoms again at its volume, to 0.003 eV/Å, and found its force constants by perturbation theory, at 500 eV and Γ. They were interpolated to 4×4×4 wavevectors, with the long-ranged forces of the Born charges. A mode's diffusivity sums its couplings to the others by the heat flux, and we gave that sum's delta function a Gaussian's standard deviation of 1 meV, which is four spacings of the lower half of the modes. The modes have Bose–Einstein statistics, and the structure is frozen at every temperature. Anharmonicity, the long free paths of sound waves, any electrons' heat and a film's interfaces are left out.", "known_error": "It usually reads low, and it failed its check on films. For about 55 bulk oxide glasses at room temperature, it gave a median 0.8 of the measured value, and 0.65 to 1.1 for eight in ten. About a quarter of those were measured as diffusivities, which we multiplied by our own heat capacities. For 19 oxide and nitride films the median was 0.8 too, but that range was 0.5 to 1.6, and it predicted the changes between one laboratory's films no better than assuming none. In–Zn and In–Ga–Zn oxides read 0.45 to 0.75, and no oxide of Hf or Zr could be checked. Other temperatures are nearly unchecked, and the cold values can be much lower still, as Si₃N₄'s was at 100 K.", "at_300_k_w_per_m_k": 0.774, "along_x_y_and_z_at_300_k_w_per_m_k": [0.789, 0.778, 0.755], "by_temperature_w_per_m_k": {"100 K": 0.427, "150 K": 0.562, "200 K": 0.659, "250 K": 0.727, "300 K": 0.774, "400 K": 0.831, "500 K": 0.862, "600 K": 0.881}}, "dielectric_response": {"method": "Perturbation theory in r²SCAN+rVV10 by our DFT code, on a shifted 2×2×2 mesh, with the ions' part from the harmonic modes at Γ. One soft mode can dominate that part in a cell.", "known_error": "These weren't themselves checked against measurements. In 356 oxide cells both constants were a median 2% above those of a method in VASP, whose static constant erred by about 25% against measured oxides. That one was 1.6 to 1.8 times too high for five of nine films with much La or Zr, and only 0.4 to 0.6 of the four highest measured constants, those of Nb₂O₅, SrTa₂O₆, LaLuO₃ and a bismuth borate.", "electronic_dielectric_constant": 4.37, "static_dielectric_constant": 17.8, "mean_born_charges_e": {"Hf": 5.02, "In": 3.27, "O": -2.29}}, "notes_on_the_results": {"remarks": ["1 of the 6 melts showed Bragg peaks at first, and ended amorphous only when cooled again, faster.", "One melt gave no relaxation. The relaxation stalled."]}, "run_times": ["r²SCAN+rVV10 relaxation, perturbation theory with a field and Allen–Feldman sums in our DFT code (100 atoms): 748 s on 16 vCPUs (AMD EPYC)."]}